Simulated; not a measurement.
{"material": "LaScO₃/YGa₀.₂₅Lu₀.₇₅O₃ on YGa₀.₂₅Lu₀.₇₅O₃(001)", "family": "junctions of perovskite oxides", "design": {"substrate": "YGa0.25Lu0.75O3", "face": "001", "first": "LaScO3", "second": "YGa0.25Lu0.75O3"}, "junction": "LaScO₃/YGa₀.₂₅Lu₀.₇₅O₃ on YGa₀.₂₅Lu₀.₇₅O₃(001)", "structure": "perovskite", "substrate": "YGa₀.₂₅Lu₀.₇₅O₃", "face": "(001)", "method": {"program": "dft", "version": "0.2.0 for most permittivities and relaxations of superlattices", "settings": "PAW at 520 eV. Each layer is relaxed in r²SCAN as a strained bulk crystal. Its band edges are those of a dielectric-dependent hybrid, which is PBE0 with its share of exact exchange set once to the inverse of the layer's electronic permittivity in r²SCAN. r²SCAN adds the shifts from a finer k-mesh and from spin–orbit coupling. The potentials at the atoms of an r²SCAN superlattice line up the two layers, whose middles are held while the interfaces relax, and the barriers are the mean of its two interfaces'."}, "check_against_measurements": {"summary": "The barrier for holes was compared with five measured junctions (Schafranek et al., 2011; Treske et al., 2015; Baniecki et al., 2017; Kim et al., 2019; Hoffmann et al., 2026), which are too few for a verdict. Two of the five are photoemission values that their authors think 0.3 and 0.4 eV too small, and two more junctions were left out since laboratories disagree. Its mean error was 0.58 eV in a value, more than the measured values' mean size of 0.34 eV, and 0.43 eV in a change between two junctions, which beats predicting no change (0.73 eV) only through one of the five. Two barriers calculated as 1.1 eV were measured as 0.16 and 0.30 eV, and one calculated as −0.54 eV as 0.15 eV. HSE06, which hadn't been chosen beforehand, did better on the same five, with 0.37 eV in a value and 0.16 eV in a change. The barrier for electrons did worse than predicting no change, with a mean error of 1.2 eV on six junctions, whose values were derived from valence offsets and gaps, or from tunnelling fits that their authors call underestimates (Kim et al., 2017 and 2019; Cho et al., 2021). Alloys and the gaps are unchecked.", "properties": {"barrier for holes": {"bar": "missed, with too few cases, an error in a change of 0.43 eV, against a bar of 0.35 and 0.73 for predicting no change, and an error in a value of 0.58 eV, against a bar of 0.17", "least_change_taken_as_resolved": "0.75 eV"}}, "failed": {"barrier for electrons": "an error in a change of 0.83 eV, against a bar of 0.13 and 0.27 for predicting no change"}}, "warnings": "An alloy is one small ordered cell, the interfaces are undoped, and the atoms don't vibrate. Whether a layer could be grown, or would relax its strain, separate or take another structure, is untested. Each bulk layer keeps a centre of inversion, so a ferroelectric is calculated unpolarised. The superlattice's free planes can polarise. In five junctions with a titanate, barring their moves in the plane changed the r²SCAN line-up by up to 0.05 eV. Relaxed in the DFT code's r²SCAN, eleven alloys' lattice constants lay from 0.1% below to 0.8% above the interpolated ones, so an alloy's strains can be out by that much. Two B cations in equal amounts are in rock-salt order, whose gap may be far from a random alloy's. The layers share an AO plane at one interface and a BO₂ plane at the other, and the barriers are the mean of the two. Those planes leave no charge even where the cations' valences differ, so any electron gas is left out.", "definitions": "The barrier for electrons is the second layer's conduction edge less the first's, and that for holes is the first's valence edge less the second's. Of the four methods, the last is the result, and the only one that the check against measurements speaks of. The substrate only sets the lattice in the plane. Strain is positive under tension, against a lattice that in an alloy is interpolated linearly between calculated ones.", "barriers_from_the_first_layer_into_the_second_eV": {"r²SCAN": {"electrons": 0.395, "holes": -0.634}, "HSE06": {"electrons": -0.022, "holes": -0.293}, "dielectric-dependent hybrid": {"electrons": 0.073, "holes": -0.158}, "that hybrid with spin–orbit coupling": {"electrons": 0.066, "holes": -0.35}}, "calculated_alignment": "between straddling and staggered, as one barrier is under 0.1 eV", "layers": [{"material": "LaScO₃", "is_an_ordered_model_of_an_alloy": false, "strains_along_the_cell_vectors_in_the_plane_percent": [-1.29, -1.29], "principal_strains_in_the_plane_percent": [-1.29, -1.29], "strain_along_the_growth_percent": 0.98, "mean_bonds_A": {"Sc–O": 2.092}, "mean_B_O_B_angles_degrees": {"in the plane": 148.8, "across the plane": 149.3}, "electronic_permittivity_r2scan": 4.65, "share_of_exact_exchange": 0.215, "orbitals_of_the_edges_r2scan": {"valence": {"O 2p": 0.959, "La 5p": 0.011, "La 5d": 0.019, "La 4f": 0.006}, "conduction": {"O 2p": 0.025, "Sc 3d": 0.631, "La 5d": 0.106, "La 4f": 0.238}}, "gap_eV": {"r²SCAN": 4.472, "HSE06": 5.808, "dielectric-dependent hybrid": 6.194, "that hybrid with spin–orbit coupling": 6.194}, "structure_before_relaxing_A": {"symbols": ["O", "O", "O", "O", "O", "O", "O", "O", "O", "O", "O", "O", "Sc", "Sc", "Sc", "Sc", "La", "La", "La", "La"], "cell": [[5.659, 0.0, 0.0], [0.0, 5.659, 0.0], [0.0, 0.0, 8.170441]], "positions": [[1.273275, 1.556225, -0.204278], [4.102775, 1.273275, 0.204278], [1.556225, 4.385725, -0.204278], [4.385725, 4.102775, 0.204278], [0.282926, 0.0, 2.04261], [2.546574, 2.8295, 2.04261], [1.273275, 1.556225, 4.289499], [4.102775, 1.273275, 3.880942], [1.556225, 4.385725, 4.289499], [4.385725, 4.102775, 3.880942], [-0.282926, 0.0, 6.127831], [3.112426, 2.8295, 6.127831], [0.0, 0.0, 0.0], [2.8295, 2.8295, 0.0], [0.0, 0.0, 4.085221], [2.8295, 2.8295, 4.085221], [2.8295, 0.0, 2.04261], [0.0, 2.8295, 2.04261], [2.8295, 0.0, 6.127831], [0.0, 2.8295, 6.127831]]}, "structure_after_relaxing_A": {"symbols": ["O", "O", "O", "O", "O", "O", "O", "O", "O", "O", "O", "O", "Sc", "Sc", "Sc", "Sc", "La", "La", "La", "La"], "cell": [[5.659, 0.0, 0.0], [0.0, 5.659, 0.0], [0.0, 0.0, 8.186195]], "positions": [[1.159726, 1.674122, 7.761046], [3.989226, 1.155378, 0.425149], [1.669774, 4.503622, 7.761046], [4.499274, 3.984878, 0.425149], [0.539332, 0.155315, 2.046549], [2.290168, 2.984815, 2.046549], [1.159726, 1.674122, 4.518246], [3.989226, 1.155378, 3.667948], [1.669774, 4.503622, 4.518246], [4.499274, 3.984878, 3.667948], [5.119668, -0.155315, 6.139646], [3.368832, 2.674185, 6.139646], [0.0, 0.0, 0.0], [2.8295, 2.8295, 0.0], [-0.0, 0.0, 4.093097], [2.8295, 2.8295, 4.093097], [2.888287, -0.218756, 2.046549], [-0.058787, 2.610744, 2.046549], [2.770713, 0.218756, 6.139646], [0.058787, 3.048256, 6.139646]]}}, {"material": "YGa₀.₂₅Lu₀.₇₅O₃", "is_an_ordered_model_of_an_alloy": true, "strains_along_the_cell_vectors_in_the_plane_percent": [0.0, 0.0], "principal_strains_in_the_plane_percent": [0.0, 0.0], "strain_along_the_growth_percent": 1.3, "mean_bonds_A": {"Ga–O": 2.047, "Lu–O": 2.199}, "warning": "The spin–orbit shift of a valence edge with Lu 4f in it is r²SCAN's, and is too large. In LaLuO₃ the DFT code gives 0.21 eV in r²SCAN, and 0.04 eV in the hybrid itself.", "mean_B_O_B_angles_degrees": {"in the plane": 139.0, "across the plane": 133.4}, "electronic_permittivity_r2scan": 4.18, "share_of_exact_exchange": 0.239, "orbitals_of_the_edges_r2scan": {"valence": {"O 2p": 0.669, "Lu 5p": 0.008, "Lu 4f": 0.3, "Y 4d": 0.02}, "conduction": {"O 2s": 0.226, "O 2p": 0.065, "Ga 4s": 0.153, "Lu 5s": 0.008, "Lu 6s": 0.124, "Lu 5d": 0.071, "Y 4s": 0.011, "Y 5s": 0.239, "Y 4d": 0.102}}, "gap_eV": {"r²SCAN": 4.233, "HSE06": 5.493, "dielectric-dependent hybrid": 6.11, "that hybrid with spin–orbit coupling": 5.91}, "structure_before_relaxing_A": {"symbols": ["O", "O", "O", "O", "O", "O", "O", "O", "O", "O", "O", "O", "Ga", "Lu", "Lu", "Lu", "Y", "Y", "Y", "Y"], "cell": [[5.659, 0.0, 0.0], [0.0, 5.659, 0.0], [0.0, 0.0, 8.003]], "positions": [[1.273275, 1.556225, -0.200076], [4.102775, 1.273275, 0.200076], [1.556225, 4.385725, -0.200076], [4.385725, 4.102775, 0.200076], [0.282949, 0.0, 2.00075], [2.546551, 2.8295, 2.00075], [1.273275, 1.556225, 4.201576], [4.102775, 1.273275, 3.801424], [1.556225, 4.385725, 4.201576], [4.385725, 4.102775, 3.801424], [-0.282949, 0.0, 6.00225], [3.112449, 2.8295, 6.00225], [0.0, 0.0, 0.0], [2.8295, 2.8295, 0.0], [0.0, 0.0, 4.0015], [2.8295, 2.8295, 4.0015], [2.8295, 0.0, 2.00075], [0.0, 2.8295, 2.00075], [2.8295, 0.0, 6.00225], [0.0, 2.8295, 6.00225]]}, "structure_after_relaxing_A": {"symbols": ["O", "O", "O", "O", "O", "O", "O", "O", "O", "O", "O", "O", "Ga", "Lu", "Lu", "Lu", "Y", "Y", "Y", "Y"], "cell": [[5.659, 0.0, 0.0], [0.0, 5.659, 0.0], [0.100397, -0.13967, 8.107273]], "positions": [[1.11529, 1.536976, 7.635714], [4.042245, 1.049694, 0.512414], [1.717152, 4.469636, 7.594858], [4.644107, 3.982354, 0.471559], [0.812998, 0.325137, 1.94343], [2.066136, 3.180288, 2.022987], [1.146561, 1.662846, 4.771818], [3.956579, 1.014338, 3.368397], [1.802818, 4.504992, 4.738876], [4.612836, 3.856483, 3.335454], [4.946399, -0.464807, 6.163843], [3.693261, 2.339042, 6.084285], [-0.0, -0.0, 0.0], [2.8295, 2.8295, 0.0], [0.050199, -0.069835, 4.053636], [2.879699, 2.759665, 4.053636], [2.986971, -0.331762, 1.95049], [-0.058001, 2.46302, 1.891776], [2.772426, 0.192092, 6.156783], [0.158398, 3.05631, 6.215497]]}}], "superlattice": {"thicknesses_A": {"LaScO₃": 22.5, "YGa₀.₂₅Lu₀.₇₅O₃": 26.3}, "atoms_held": [1, 3, 6, 8, 11, 14, 17, 20, 23, 26, 29, 31, 34, 36, 39, 42, 45, 48, 51, 53, 56, 59, 63, 66, 70, 73, 76, 79, 82, 85, 89, 92, 95, 98, 102, 105, 108, 111, 115, 118], "structure_before_relaxing_A": {"symbols": ["O", "O", "O", "O", "O", "O", "O", "O", "O", "O", "O", "O", "O", "O", "O", "O", "O", "O", "O", "O", "O", "O", "O", "O", "O", "O", "O", "O", "O", "O", "O", "O", "O", "Sc", "Sc", "Sc", "Sc", "Sc", "Sc", "Sc", "Sc", "Sc", "Sc", "Sc", "La", "La", "La", "La", "La", "La", "La", "La", "La", "La", "La", "O", "O", "O", "O", "O", "O", "O", "O", "O", "O", "O", "O", "O", "O", "O", "O", "O", "O", "O", "O", "O", "O", "O", "O", "O", "O", "O", "O", "O", "O", "O", "O", "O", "O", "O", "O", "O", "O", "O", "Ga", "Ga", "Ga", "Lu", "Lu", "Lu", "Lu", "Lu", "Lu", "Lu", "Lu", "Lu", "Lu", "Y", "Y", "Y", "Y", "Y", "Y", "Y", "Y", "Y", "Y", "Y", "Y", "Y"], "cell": [[5.659, 0.0, 0.0], [0.0, 5.659, 0.0], [0.32629, -0.453928, 48.860673]], "positions": [[1.486016, 1.220194, 48.435525], [1.159726, 1.674122, 7.761046], [1.159726, 1.674122, 15.947241], [3.989226, 1.155378, 8.611344], [3.989226, 1.155378, 16.797539], [1.996064, 4.049694, 48.435525], [1.669774, 4.503622, 7.761046], [1.669774, 4.503622, 15.947241], [4.499274, 3.984878, 8.611344], [4.499274, 3.984878, 16.797539], [0.539332, 0.155315, 2.046549], [0.539332, 0.155315, 10.232744], [0.539332, 0.155315, 18.418939], [2.290168, 2.984815, 2.046549], [2.290168, 2.984815, 10.232744], [2.290168, 2.984815, 18.418939], [1.159726, 1.674122, 4.518246], [1.159726, 1.674122, 12.704441], [1.159726, 1.674122, 20.890636], [3.989226, 1.155378, 3.667948], [3.989226, 1.155378, 11.854143], [3.989226, 1.155378, 20.040338], [1.669774, 4.503622, 4.518246], [1.669774, 4.503622, 12.704441], [1.669774, 4.503622, 20.890636], [4.499274, 3.984878, 3.667948], [4.499274, 3.984878, 11.854143], [4.499274, 3.984878, 20.040338], [5.119668, 5.503685, 6.139646], [5.119668, 5.503685, 14.325841], [3.368832, 2.674185, 6.139646], [3.368832, 2.674185, 14.325841], [3.368832, 2.674185, 22.512036], [-0.0, 0.0, 0.0], [5.659, 0.0, 8.186195], [5.659, -0.0, 16.37239], [2.8295, 2.8295, 8.186195], [2.8295, 2.8295, 16.37239], [5.659, 0.0, 4.093097], [5.659, 0.0, 12.279292], [5.659, -0.0, 20.465487], [2.8295, 2.8295, 4.093097], [2.8295, 2.8295, 12.279292], [2.8295, 2.8295, 20.465487], [2.888287, 5.440244, 2.046549], [2.888287, 5.440244, 10.232744], [2.888287, 5.440244, 18.418939], [5.600213, 2.610744, 2.046549], [5.600213, 2.610744, 10.232744], [5.600213, 2.610744, 18.418939], [2.770713, 0.218756, 6.139646], [2.770713, 0.218756, 14.325841], [0.058787, 3.048256, 6.139646], [5.717787, 3.048256, 14.325841], [5.717787, 3.048256, 22.512036], [1.039992, 1.641729, 24.067296], [1.140389, 1.502059, 32.174569], [1.240786, 1.362389, 40.281842], [4.067344, 1.014777, 25.051269], [4.167741, 0.875107, 33.158542], [4.268138, 0.735437, 41.265815], [4.042245, 1.049694, 0.512414], [1.641854, 4.574389, 24.02644], [1.742251, 4.434719, 32.133713], [1.842648, 4.295049, 40.240986], [4.669206, 3.947437, 25.010414], [4.769603, 3.807767, 33.117687], [4.87, 3.668097, 41.22496], [4.644107, 3.982354, 0.471559], [0.838097, 0.29022, 26.482285], [0.938494, 0.15055, 34.589558], [1.038891, 0.01088, 42.696831], [2.091235, 3.145371, 26.561842], [2.191632, 3.005701, 34.669115], [2.292029, 2.866031, 42.776388], [1.17166, 1.627929, 29.310673], [1.272057, 1.488259, 37.417946], [1.372454, 1.348589, 45.525219], [3.981678, 0.979421, 27.907252], [4.082075, 0.839751, 36.014525], [4.182472, 0.700081, 44.121798], [1.827917, 4.470075, 29.277731], [1.928314, 4.330405, 37.385004], [2.028711, 4.190735, 45.492277], [4.637935, 3.821566, 27.874309], [4.738332, 3.681896, 35.981582], [4.838729, 3.542226, 44.088855], [4.871101, 5.298946, 22.595425], [4.971498, 5.159276, 30.702698], [5.071895, 5.019606, 38.809971], [5.172292, 4.879936, 46.917244], [3.71836, 2.304125, 30.62314], [3.818757, 2.164455, 38.730413], [3.919154, 2.024785, 46.837686], [5.684099, -0.034917, 24.538855], [5.784496, -0.174587, 32.646128], [5.884893, -0.314257, 40.753401], [2.854599, 2.794583, 24.538855], [2.954996, 2.654913, 32.646128], [3.055393, 2.515243, 40.753401], [2.8295, 2.8295, 0.0], [5.734298, -0.104752, 28.592491], [5.834695, -0.244422, 36.699764], [5.935092, -0.384092, 44.807037], [2.904798, 2.724748, 28.592491], [3.005195, 2.585078, 36.699764], [3.105592, 2.445408, 44.807037], [3.01207, 5.292321, 26.489345], [3.112467, 5.152651, 34.596618], [3.212864, 5.012981, 42.703891], [5.626098, 2.428103, 26.430631], [5.726495, 2.288433, 34.537904], [5.826892, 2.148763, 42.645177], [2.697128, 0.296845, 22.588365], [2.797525, 0.157175, 30.695638], [2.897922, 0.017505, 38.802911], [2.998319, -0.122165, 46.910184], [5.842497, 3.021393, 30.754352], [0.283894, 2.881723, 38.861625], [0.384291, 2.742053, 46.968898]]}, "structure_after_relaxing_A": {"symbols": ["O", "O", "O", "O", "O", "O", "O", "O", "O", "O", "O", "O", "O", "O", "O", "O", "O", "O", "O", "O", "O", "O", "O", "O", "O", "O", "O", "O", "O", "O", "O", "O", "O", "Sc", "Sc", "Sc", "Sc", "Sc", "Sc", "Sc", "Sc", "Sc", "Sc", "Sc", "La", "La", "La", "La", "La", "La", "La", "La", "La", "La", "La", "O", "O", "O", "O", "O", "O", "O", "O", "O", "O", "O", "O", "O", "O", "O", "O", "O", "O", "O", "O", "O", "O", "O", "O", "O", "O", "O", "O", "O", "O", "O", "O", "O", "O", "O", "O", "O", "O", "O", "Ga", "Ga", "Ga", "Lu", "Lu", "Lu", "Lu", "Lu", "Lu", "Lu", "Lu", "Lu", "Lu", "Y", "Y", "Y", "Y", "Y", "Y", "Y", "Y", "Y", "Y", "Y", "Y", "Y"], "cell": [[5.659, 0.0, 0.0], [0.0, 5.659, 0.0], [0.32629, -0.453928, 48.860673]], "positions": [[1.390209, 1.249126, 48.32134], [1.159726, 1.674122, 7.761046], [1.156101, 1.670464, 15.956821], [3.989226, 1.155378, 8.611344], [3.98386, 1.148951, 16.800006], [1.953721, 4.134708, 48.308691], [1.669774, 4.503622, 7.761046], [1.666586, 4.499125, 15.945679], [4.499274, 3.984878, 8.611344], [4.498742, 3.976226, 16.797107], [0.527535, 0.182584, 2.046603], [0.539332, 0.155315, 10.232744], [0.532841, 0.141247, 18.43637], [2.277444, 3.011457, 2.087841], [2.290168, 2.984815, 10.232744], [2.289013, 2.989305, 18.430548], [1.156357, 1.675191, 4.531195], [1.159726, 1.674122, 12.704441], [1.180437, 1.650311, 20.910787], [3.976761, 1.15416, 3.720602], [3.989226, 1.155378, 11.854143], [3.983554, 1.130143, 20.030992], [1.664415, 4.511552, 4.534961], [1.669774, 4.503622, 12.704441], [1.731614, 4.550115, 20.95602], [4.499648, 3.982667, 3.719229], [4.499274, 3.984878, 11.854143], [4.545582, 3.943569, 20.065877], [5.120106, 5.507931, 6.152546], [5.119668, 5.503685, 14.325841], [3.364396, 2.679541, 6.156374], [3.368832, 2.674185, 14.325841], [3.394721, 2.501504, 22.455525], [-0.090659, 0.026417, -0.053575], [5.659, 0.0, 8.186195], [5.656166, -0.008263, 16.379999], [2.8295, 2.8295, 8.186195], [2.827881, 2.827428, 16.374823], [5.652037, 0.000144, 4.109814], [5.659, 0.0, 12.279292], [5.64587, -0.000119, 20.510538], [2.824816, 2.835948, 4.123478], [2.8295, 2.8295, 12.279292], [2.836655, 2.826516, 20.473257], [2.853236, 5.451179, 2.123111], [2.888287, 5.440244, 10.232744], [2.879204, 5.437499, 18.429271], [5.605564, 2.597815, 2.10498], [5.600213, 2.610744, 10.232744], [5.597809, 2.590937, 18.414526], [2.772981, 0.223584, 6.154472], [2.770713, 0.218756, 14.325841], [0.052165, 3.052502, 6.152287], [5.717787, 3.048256, 14.325841], [5.702791, 3.082518, 22.492073], [1.119294, 1.589635, 24.021756], [1.140389, 1.502059, 32.174569], [1.235671, 1.359802, 40.275303], [4.149781, 1.076284, 25.017221], [4.167741, 0.875107, 33.158542], [4.253999, 0.719797, 41.232511], [3.906023, 1.064943, 0.495073], [1.718439, 4.610328, 23.965266], [1.742251, 4.434719, 32.133713], [1.847254, 4.292704, 40.235526], [4.682763, 3.985352, 24.962423], [4.769603, 3.807767, 33.117687], [4.872352, 3.651378, 41.192957], [4.628361, 3.935841, 0.472064], [0.881165, 0.308224, 26.466975], [0.938494, 0.15055, 34.589558], [1.023668, -0.006269, 42.664261], [2.074737, 3.177944, 26.541214], [2.191632, 3.005701, 34.669115], [2.283067, 2.857942, 42.758771], [1.179698, 1.631219, 29.303705], [1.272057, 1.488259, 37.417946], [1.396482, 1.298013, 45.485251], [4.019183, 1.027592, 27.847664], [4.082075, 0.839751, 36.014525], [4.172903, 0.689881, 44.073426], [1.807596, 4.460065, 29.29945], [1.928314, 4.330405, 37.385004], [1.973353, 4.13583, 45.493379], [4.608246, 3.867965, 27.823035], [4.738332, 3.681896, 35.981582], [4.82665, 3.528837, 44.031082], [4.968946, 5.465172, 22.539549], [4.965191, 5.16177, 30.68749], [5.071895, 5.019606, 38.809971], [5.105495, 4.838593, 46.835138], [3.718005, 2.309337, 30.610228], [3.818757, 2.164455, 38.730413], [3.958753, 1.999591, 46.793331], [5.758949, -0.029603, 24.515541], [5.784496, -0.174587, 32.646128], [5.87837, -0.323251, 40.734586], [2.836959, 2.792835, 24.533883], [2.954996, 2.654913, 32.646128], [3.053762, 2.508417, 40.741133], [2.855177, 2.873019, -0.053538], [5.74823, -0.094539, 28.568036], [5.834695, -0.244422, 36.699764], [5.909605, -0.407082, 44.765418], [2.899275, 2.741311, 28.570057], [3.005195, 2.585078, 36.699764], [3.118242, 2.438295, 44.78264], [3.064091, 5.317121, 26.42125], [3.112467, 5.152651, 34.596618], [3.196668, 5.00461, 42.663527], [5.606053, 2.438422, 26.414472], [5.726495, 2.288433, 34.537904], [5.827436, 2.133377, 42.610711], [2.743686, 0.276779, 22.43181], [2.793774, 0.160068, 30.695569], [2.897922, 0.017505, 38.802911], [2.954503, -0.110735, 46.880089], [5.848694, 3.028647, 30.749581], [0.283894, 2.881723, 38.861625], [0.424126, 2.722934, 46.903841]]}}, "run_times": ["r²SCAN relaxation of a strained layer in the DFT code, 4 runs (20 atoms): 75 to 110 s each on 16 vCPUs (AMD EPYC, Intel Xeon).", "r²SCAN bands and permittivity of a strained layer in the DFT code, 2 runs (20 atoms): 156 to 166 s each on 16 vCPUs (AMD EPYC, Intel Xeon).", "r²SCAN, HSE06, dielectric-dependent hybrid and spin–orbit levels of a strained layer in the DFT code, 2 runs (20 atoms): 242 to 427 s each on 16 vCPUs (Intel Xeon).", "r²SCAN relaxation of the superlattice (120 atoms): 502 s on 16 vCPUs (Intel Xeon)."]}